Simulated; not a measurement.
{"formula": "Cd", "space_group": "P6_3/mmc", "property": "relaxed structure and formation energy", "method": {"name": "r²SCAN", "program": "dft", "known_error": "On elements in our tests, it missed measured volumes by 1.5% on average. Its competing phases and elements may have used any of our builds. Put on one zero, their energies agreed within 0.13 meV per atom in nine of ten, but about one magnetic run in fifty ended in another state."}, "notes": ["A learned potential took the relaxation's first steps, and DFT finished it. No distortion of lower symmetry was looked for, except any that an order of spins or orbitals brings, so the crystal may be unstable against one.", "The hull is built from a list of measured and predicted phases of these elements, in the same method. Most of those were relaxed by a learned potential and then loosely by DFT, which in a few left the potential's cell as it was.", "The states at the Fermi level are averaged over about 0.1 eV.", "The formation energy is relative to hcp Cd."], "caution": "Some of these results are doubtful; see the notes after them.", "values": {"formation_energy_eV_per_atom": 0.0, "energy_above_hull_meV_per_atom": 0, "cohesive_energy_eV_per_atom": 1.07, "band_gap_eV": 0.0, "states_at_fermi_level_per_eV_per_atom": 0.23, "unenhanced_sommerfeld_coefficient_mJ_per_K2_per_mol_of_atoms": 0.54, "density_g_per_cm3": 8.44, "volume_Å3_per_atom": 22.12, "magnetic_order": "none", "dimensions_of_bonding": 3, "is_polar": false, "nearest_neighbours_Å": {"Cd–Cd": 2.96}, "neighbours": {"Cd": "12 Cd (6 at 2.96 and 6 at 3.38 Å) [anticuboctahedron]"}}, "measured": ["Measured at an unlisted temperature: a = 2.979 Å and c = 5.618 Å (Wyckoff, Crystal Structures, volume 1, 1963; COD 9008490). The relaxed volume is 2.5% larger.", "The measured positron lifetime in the perfect crystal is 175 ps (quoted by Zhang et al., arXiv:1505.00340, 2015).", "The measured bulk modulus is 46 GPa (quoted by Srinivasan et al., 2015).", "The measured isotropic shear modulus is 23.6 GPa, the mean of the Voigt and Reuss bounds, at room temperature, from the elastic constants, on a single crystal (assessed by Tromans, International Journal of Research and Reviews in Applied Sciences, 2011).", "The measured isotropic Young's modulus is 61.8 GPa, the mean of the Voigt and Reuss bounds, at room temperature, from the elastic constants, on a single crystal (assessed by Tromans, International Journal of Research and Reviews in Applied Sciences, 2011).", "The measured isotropic Poisson's ratio is 0.309, from means of the Voigt and Reuss moduli, at room temperature, from the elastic constants, on a single crystal (assessed by Tromans, International Journal of Research and Reviews in Applied Sciences, 2011).", "The measured hardness is 0.206 ± 0.029 GPa, a Vickers hardness, under 0.098 N, by microindentation, on a single crystal (Shcherban et al., East European Journal of Physics, 2020).", "The measured Debye temperature is 209 K (quoted by Chen and Sundman, Acta Materialia, 2001).", "The measured melting point is 594 K (assessed by Stimson, Journal of Research of the National Bureau of Standards A: Physics and Chemistry, 1961).", "The measured heat capacity is 25.98 J/(K·mol of atoms), at 298 K (assessed by Robie and Hemingway, U.S. Geological Survey Bulletin 2131, 1995).", "The measured standard entropy is 51.8 J/(K·mol of atoms), at 298 K (assessed by Robie and Hemingway, U.S. Geological Survey Bulletin 2131, 1995).", "The measured linear thermal expansion is 31.1 × 10⁻⁶/K, at 293 K, from the expansions along both axes (assessed by Corruccini and Gniewek, NBS Monograph 29, 1961).", "The measured Grüneisen parameter is about 2.3, at room temperature, from the thermal expansion, on a single crystal (Mccammon and White, Philosophical Magazine, 1965).", "The measured resistivity is 6.8 μΩ cm, at 273 K (quoted by Wikipedia).", "The measured resistivity is 7.73 μΩ cm, along c, at 273 K, on a single crystal (assessed by Hall and Germann, 1970).", "The measured resistivity is 6.35 μΩ cm, in the basal plane, at 273 K, on a single crystal (quoted by Hall and Germann, 1970).", "The measured electron–phonon coupling is 0.38, by McMillan's formula from the critical temperature (quoted by Wang et al., Scientific Reports, 2023).", "The measured Sommerfeld coefficient is 0.688 mJ/K² per mole of formula units, from the heat capacity (quoted by Wikipedia).", "The measured work function is 4.08 eV, from the contact potential against barium, on a film (Anderson, Physical Review, 1955).", "The measured heat of fusion is 6.19 kJ per mole of atoms, at 594.2 K (quoted by Brebrick, Journal of Phase Equilibria and Diffusion, 2010).", "The measured elastic constants are C₁₁ = 114.5 GPa, C₃₃ = 50.9 GPa and C₄₄ = 19.9 GPa, at 300 K, by ultrasonic pulse-echo, on a single crystal (Chang and Himmel, UCRL-16696, 1966).", "The measured elastic constants are C₁₂ = 39.5 GPa and C₁₃ = 39.9 GPa, at room temperature, on a single crystal (quoted by Yousefpour and Bhattacharya, arXiv:2612.09144, 2026).", "Measured: Sommerfeld coefficient 0.69 mJ/(K²·mol of atoms) (hexagonal).", "Measured: Sommerfeld coefficient 0.686 mJ/(K²·mol of atoms) (low-temperature heat capacity).", "Measured: band gap 0 eV (a metal, no gap).", "Measured: cohesive energy 1.16 eV per atom (hcp, 0 K).", "Measured: cohesive energy 112 kJ/mol (hcp, atomisation energy).", "Measured: cohesive energy 1.17 eV per atom (hcp).", "Measured: density 8.6 g/cm³ (hexagonal).", "Measured: density 8.69 g/cm³ (273 K, rolled).", "Measured: density 8.7 g/cm³ (hcp).", "Measured on Cd (α): formation enthalpy -0.00607 eV/atom.", "Measured on Cd (α): formation enthalpy -0.14 kcal/mol.", "Measured on Cd (α): formation enthalpy -0.14 kcal/mol, or -0.00607 eV/atom (298 K, relative to γ-Cd).", "Measured: volume 21.59 Å³/atom (diffraction)."], "structure": {"cell": {"a": 2.956, "c": 5.846}, "sites": [["Cd", "2c", "1/3", "2/3", 0.25]], "relaxed_in": "r²SCAN", "before_relaxation": {"source": "a measured one from the Crystallography Open Database", "space_group": "P6_3/mmc", "cell": {"a": 2.979, "c": 5.618}, "sites": [["Cd", "2c", "1/3", "2/3", 0.25]]}}, "notes_on_the_results": {"notes": ["Another structure of this formula, one from the Materials Project in space group P6_3/mmc too but with its atoms arranged differently, lies 26 meV per atom above the crystal.", "Not all of this formula's structures in our list were calculated, and another may lie nearer to the crystal in energy than the one that is 26 meV per atom higher.", "The relaxed crystal is itself among the listed phases, one from the Materials Project, and the Materials Project or the COD lists a sample in its space group.", "No lower state came from starting with parallel spins."]}, "run_times": {"relaxation_and_ground_state": ["r²SCAN single point, 3 runs (2 atoms): from 5 s (256 k-points, spin-polarised) to 7 s (1,372 k-points, spin-polarised, light settings) on 4 vCPUs (AMD EPYC), summing to 17 s.", "r²SCAN relaxation, 2 runs (2 atoms): 11 s (2,601 k-points, 8 steps) and 16 s (5,819 k-points, 7 steps) on 4 vCPUs (AMD EPYC).", "r²SCAN single point with band energies (2 atoms, 1,183 k-points, bands at 330 k-points): 7 s on 4 vCPUs (AMD EPYC).", "Together these used 3.4 vCPU-minutes."]}}